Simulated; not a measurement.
{"formula": "La5Sn2OSe", "space_group": "P4/mmm", "property": "optical response and colour of a metal", "method": {"name": "r²SCAN+rVV10", "program": "dft", "known_error": "In our tests on 21 metals, its reflectance near 633 nm missed the measured one by 4 percentage points in the median, but by 19 to 28 in copper, TiN and AuAl₂, and in an earlier test by 38 in VN."}, "notes": ["The spectrum is that of independent particles, without local fields or spin–orbit coupling. The free electrons' damping isn't calculated, but taken as 0.1 eV. The transitions between bands are smeared by 0.1 eV, and their lifetimes, which would smooth peaks and dips, are left out.", "A reflectance is a flat surface's at normal incidence, and the colour is that of its mirror reflection in daylight. They and ε are means over polarisations. The film is free-standing and has that mean ε, and the sunlight is AM1.5G. The sphere is far smaller than the wavelength, and a value for a range is a mean over photon energy.", "These are the figures of the magnetic order that is given, and can change much with that order. The plasma energy and colour can be far off if the moments are false. r²SCAN+rVV10 misplaces the f levels of La, so the transitions from or to them are unreliable.", "The lowest plasmon is taken as the first energy at which ε₁ rises through zero with an ε₂ under 2, or under 5 if that zero is sharp. The strongest peak of energy loss can lie far higher. Over 8 eV ε₁ often grazes zero, so the plasmon can be many eV wide, and another zero could have counted. Its energy hasn't been tested against measurement."], "caution": "The crystal's structure or ground state is in some doubt; see the notes after the results.", "structure": {"cell": {"a": 4.742, "c": 11.916}, "sites": [["La", "1a", 0, 0, 0], ["La", "2e", 0, 0.5, 0.5], ["La", "2h", 0.5, 0.5, 0.2437], ["Sn", "2g", 0, 0, 0.2852], ["O", "1d", 0.5, 0.5, 0.5], ["Se", "1c", 0.5, 0.5, 0]], "relaxed_in": "r²SCAN+rVV10", "starting_structure": "a calculated one from the Alexandria database"}, "values": {"unscreened_plasma_energy_of_free_electrons_eV": 2.33, "least_unscreened_plasma_energy_over_polarisations_eV": 1.51, "polarisation_of_plasmon_and_onset": "across c", "lowest_plasmon_eV": 9.44, "interband_onset_eV": null, "reflectance_percent": {"450 nm": 36, "550 nm": 39, "633 nm": 43, "650 nm": 43}, "permittivity_at_633_nm": {"ε1": 1.7, "ε2": 12}, "interband_ε2": {"0.5 eV": 34, "0.75 eV": 22, "1 eV": 17, "1.25 eV": 15, "1.5 eV": 13, "2 eV": 11, "3 eV": 9.2, "5 eV": 8.9}, "colour_CIELAB": {"L*": 69, "a*": 0, "b*": 4, "C*": 4}, "sunlight_absorbed_by_an_opaque_piece_percent": 55, "daylight_through_a_10_nm_film_percent": 39, "width_of_hyperbolic_range_eV": 0.0, "absorption_of_a_small_sphere_in_water_um2_per_um3": {"400 to 700 nm": 20, "700 to 1350 nm": 8.4}, "mean_interband_ε2_from_800_to_2500_nm": 19}, "ground_state": {"method": "r²SCAN+rVV10", "program": "dft", "energy_above_hull_meV_per_atom": 84, "magnetic_order": "ferromagnetic", "kind_of_order_is_decided_in_this_method": false}, "notes_on_the_results": {"notes": ["The free electrons' plasma energy is 2.33 eV (2.6 across c and 1.5 along c). The plasmon is given for light polarised across c, where the crystal conducts best. That polarisation's ε₁ first rises through zero at 1.15 eV, but with an ε₂ of 13 that is too damped to count as a plasmon. The lowest zero that is sharp, or has little loss, is the plasmon at 9.44 eV.", "Up to 8 eV, the mean ε₂ of the transitions between bands has a local peak of 9.1 at 5.0 eV. For light polarised across c, the ε₂ of the transitions between bands is already over 1 at 0.3 eV, the lowest energy that is looked at, so no onset is given. A clear window, in which it stays under 1 just above the plasmon, is looked for only where the plasmon lies under 5 eV.", "At 633 nm, depending on the polarisation, it reflects 44% across c and 40% along c, a contrast of 4 points.", "The absorption of a small sphere of it in water has no strong, clear peak between 0.5 and 5 eV, but rises to 42 μm² per μm³ by 5 eV. The sphere's plasmon needs ε₁ near −3.5 and a small ε₂.", "From 0.42 eV to 1.14 eV, ε₁ is negative for one polarisation and positive for another, and that is the widest of several such stretches. But to count as hyperbolic it has to be larger in size than ε₂ in both, and no such range is 0.05 eV wide. Within that stretch it comes nearest at 0.69 eV, where ε is −12 + 27i across c and 9.7 + 21i along c.", "The remaining notes are on the crystal's structure and ground state.", "The magnetic order is undecided, since the lowest states are too close to rank with confidence. DFT often gives a metal weak moments that the real one lacks, so this one's may not be real."]}, "run_times": {"this_property": ["r²SCAN+rVV10 single point with independent-particle optics (9 atoms, 384 k-points, 192-point k-mesh for the optics, 188 bands, k·p interpolation between the k-points, spin-polarised): 71 s on 16 vCPUs (AMD EPYC)."]}}